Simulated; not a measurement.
{"material": "amorphous Zn₅₂In₂₉Si₁₉ oxide", "nominal_atomic_percent": {"In": 12.42, "O": 57.17, "Si": 8.14, "Zn": 22.27}, "how_its_cells_were_made": "The learned potential PET-MAD-S 1.6 cooled 6 melts of about 98 atoms (starting temperature 3500 to 3900 K) at 78 to 85 K/ps, with its pressure corrected to DFT's, to 45% of their starting temperature, and then to 300 K in a few ps. VASP, in r²SCAN+rVV10 without spin, then relaxed each glass's atoms and volume at 0 K. Springs kept the hot anions from pairing. So fast a quench leaves more disorder than a real glass has, and the composition may really crystallise or unmix.", "cell": "Number 6 of 6. One cell's values scatter about the glass's.", "atoms_in_the_cell": {"In": 12, "O": 56, "Si": 8, "Zn": 22}, "structure": {"method": "A learned potential's quench, last relaxed in r²SCAN+rVV10 by our DFT code.", "cubic_cell_side_angstrom": 10.704, "positions_angstrom": {"In": [[8.32, 3.46, 8.14], [8.8, 7.56, 7.1], [2.93, 1.87, 4.13], [8.97, 8.43, 3.34], [8.68, 8.55, 0.06], [3.3, 9.38, 1.65], [3.94, 8.59, 9.15], [0.96, 2.52, 9.41], [5.65, 4.68, 3.26], [5.13, 5.47, 7.29], [10.61, 4.54, 6.11], [1.98, 0.01, 7.79]], "O": [[3.89, 7.21, 7.56], [8.16, 1.34, 8.11], [5.48, 5.21, 9.53], [10.4, 3.9, 8.36], [2.08, 0.76, 10.03], [7.42, 10.3, 10.0], [1.11, 6.72, 3.37], [7.29, 2.41, 10.23], [6.88, 7.11, 0.01], [8.1, 4.99, 9.62], [10.62, 9.21, 10.32], [4.58, 2.28, 0.78], [7.08, 4.22, 1.59], [8.87, 5.49, 6.7], [2.06, 4.07, 10.49], [9.21, 2.36, 2.77], [0.17, 0.97, 7.74], [3.87, 9.91, 7.3], [8.22, 9.62, 1.74], [1.52, 3.24, 5.91], [9.41, 2.65, 5.54], [1.71, 0.59, 5.21], [1.92, 8.9, 8.84], [1.93, 2.98, 2.72], [6.4, 6.64, 2.89], [3.22, 4.6, 7.46], [6.56, 3.8, 7.11], [4.42, 5.05, 1.58], [3.43, 7.47, 0.24], [7.36, 3.64, 4.32], [6.29, 0.77, 5.44], [2.67, 2.11, 8.04], [6.52, 0.94, 2.06], [1.06, 6.61, 9.25], [6.81, 6.79, 7.98], [5.57, 1.09, 8.76], [9.88, 7.56, 5.01], [7.95, 9.43, 7.0], [9.48, 10.38, 4.14], [4.02, 2.56, 5.84], [4.48, 9.97, 10.63], [4.87, 2.72, 3.36], [7.09, 8.71, 4.24], [9.84, 4.63, 3.99], [4.46, 8.04, 4.4], [5.53, 5.45, 5.23], [10.37, 1.79, 0.3], [10.1, 4.53, 0.93], [1.69, 8.59, 5.17], [1.13, 6.2, 6.07], [9.28, 7.11, 1.75], [3.9, 0.51, 2.68], [5.29, 8.69, 2.08], [10.54, 8.75, 7.59], [1.38, 9.89, 2.15], [9.45, 7.3, 9.26]], "Si": [[2.88, 3.16, 6.83], [5.78, 8.04, 3.55], [8.94, 3.29, 4.09], [7.11, 1.04, 9.32], [0.37, 8.21, 9.06], [0.81, 7.26, 4.85], [5.06, 1.57, 2.22], [6.89, 6.06, 9.43]], "Zn": [[9.37, 10.48, 7.72], [2.18, 6.28, 7.67], [10.59, 5.69, 2.42], [10.13, 5.4, 9.8], [0.36, 2.9, 1.73], [8.44, 0.6, 2.64], [0.68, 0.05, 0.52], [3.53, 8.47, 5.95], [7.74, 10.29, 5.3], [6.05, 2.63, 5.61], [7.35, 5.15, 5.67], [5.38, 0.32, 6.99], [3.98, 1.1, 9.95], [3.1, 3.66, 1.36], [5.8, 3.77, 0.15], [6.31, 10.0, 0.95], [7.86, 5.92, 1.55], [2.46, 5.89, 10.55], [8.6, 3.12, 0.82], [0.87, 10.02, 4.02], [5.09, 6.8, 1.05], [0.22, 1.56, 5.87]]}}, "density": {"method": "The volume that VASP's r²SCAN+rVV10 gave after the learned potential's quench.", "known_error": "It was 4% from the measured density (root mean square) in 45 oxide glasses and dense films.", "g_per_cm3": 5.33}, "thermal_conductivity": {"method": "Calculated by the harmonic theory of Allen and Feldman, in r²SCAN+rVV10 without spin, by our plane-wave PAW DFT code. That relaxed the cell's atoms again at its volume, to 0.003 eV/Å, and found its force constants by perturbation theory, at 500 eV and Γ. They were interpolated to 4×4×4 wavevectors, with the long-ranged forces of the Born charges. A mode's diffusivity sums its couplings to the others by the heat flux, and we gave that sum's delta function a Gaussian's standard deviation of 1.1 meV, which is four spacings of the lower half of the modes. The modes have Bose–Einstein statistics, and the structure is frozen at every temperature. Anharmonicity, the long free paths of sound waves, any electrons' heat and a film's interfaces are left out.", "known_error": "It usually reads low, and it failed its check on films. For about 55 bulk oxide glasses at room temperature, it gave a median 0.8 of the measured value, and 0.65 to 1.1 for eight in ten. About a quarter of those were measured as diffusivities, which we multiplied by our own heat capacities. For 19 oxide and nitride films the median was 0.8 too, but that range was 0.5 to 1.6, and it predicted the changes between one laboratory's films no better than assuming none. In–Zn and In–Ga–Zn oxides read 0.45 to 0.75, and no oxide of Hf or Zr could be checked. Other temperatures are nearly unchecked, and the cold values can be much lower still, as Si₃N₄'s was at 100 K.", "at_300_k_w_per_m_k": 0.673, "along_x_y_and_z_at_300_k_w_per_m_k": [0.688, 0.71, 0.621], "by_temperature_w_per_m_k": {"100 K": 0.405, "150 K": 0.515, "200 K": 0.588, "250 K": 0.638, "300 K": 0.673, "400 K": 0.716, "500 K": 0.74, "600 K": 0.755}}, "dielectric_response": {"method": "Perturbation theory in r²SCAN+rVV10 by our DFT code, on a shifted 2×2×2 mesh, with the ions' part from the harmonic modes at Γ. One soft mode can dominate that part in a cell.", "known_error": "These weren't themselves checked against measurements. In 356 oxide cells both constants were a median 2% above those of a method in VASP, whose static constant erred by about 25% against measured oxides. That one was 1.6 to 1.8 times too high for five of nine films with much La or Zr, and only 0.4 to 0.6 of the four highest measured constants, those of Nb₂O₅, SrTa₂O₆, LaLuO₃ and a bismuth borate.", "electronic_dielectric_constant": 3.73, "static_dielectric_constant": 13.8, "mean_born_charges_e": {"In": 3.21, "O": -1.96, "Si": 3.17, "Zn": 2.09}}, "run_times": ["r²SCAN+rVV10 relaxation, perturbation theory with a field and Allen–Feldman sums in our DFT code (98 atoms): 539 s on 16 vCPUs (AMD EPYC)."]}